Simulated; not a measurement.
{"formula": "C12H10FN3O", "space_group": "P2_1", "property": "relaxed structure and formation energy", "method": {"name": "r²SCAN+rVV10", "program": "dft", "known_error": "On molecular and organic crystals with hydrogen in our tests, none with a Hubbard U, it put 14 formation energies 0.1 eV per atom below their measured enthalpies, and made volumes 5% too small, on average. Its competing phases and elements may have used any of our builds. Put on one zero, their energies agreed within 0.13 meV per atom in nine of ten, but about one magnetic run in fifty ended in another state."}, "notes": ["The hull is built from a list of measured and predicted phases of these elements, in the same method. Most of those were relaxed by a learned potential and then loosely by DFT, which in a few left the potential's cell as it was.", "The formation energy leaves out zero-point energy, which matters with so much hydrogen, and in our tests those of compounds rich in N–H bonds lay 0.06 to 0.19 eV per atom below their measured enthalpies.", "The cohesive energy is relative to free atoms, and not to free molecules.", "An organic compound can lie far above the hull and still keep, since its bonds change only over high barriers.", "The groups are judged by their atoms' distances, and leave out bonds to metals.", "A label such as C1 counts that element's sites, in the structure's order.", "The formation energy is relative to graphite, H₂ molecules, O₂ molecules, N₂ molecules and F₂ molecules.", "Our list of phases has no other structure of this formula, so none was compared.", "In a crystal of molecules, the gap in r²SCAN+rVV10 was typically 35 to 45% narrower than by G₀W₀ in our tests."], "structure": {"cell": {"a": 9.495, "b": 5.297, "c": 10.812, "beta": 109.32}, "sites": [["C", "2a", 0.0156, 0, 0.2619], ["C", "2a", 0.0211, 0.8023, 0.179], ["C", "2a", 0.0914, 0.2726, 0.941], ["C", "2a", 0.1047, 0.6658, 0.7765], ["C", "2a", 0.2112, 0.4401, 0.9776], ["C", "2a", 0.2191, 0.6374, 0.8961], ["C", "2a", 0.3266, 0.5474, 0.5697], ["C", "2a", 0.3417, 0.3431, 0.655], ["C", "2a", 0.4064, 0.9713, 0.2252], ["C", "2a", 0.4242, 0.1724, 0.3109], ["C", "2a", 0.4444, 0.7135, 0.5869], ["C", "2a", 0.4757, 0.3054, 0.7576], ["H", "2a", 0.0849, 0.12, 1.0056], ["H", "2a", 0.1017, 0.0259, 0.3557], ["H", "2a", 0.1133, 0.67, 0.209], ["H", "2a", 0.1233, 0.2057, 0.5579], ["H", "2a", 0.2221, 0.5747, 0.4907], ["H", "2a", 0.299, 0.4171, 0.071], ["H", "2a", 0.312, 0.7677, 0.9233], ["H", "2a", 0.3014, 0.9441, 0.147], ["H", "2a", 0.435, 0.8729, 0.522], ["H", "2a", 0.4863, 0.1466, 0.823], ["O", "2a", 0.0004, 0.4022, 0.4167], ["N", "2a", 0.1095, 0.865, 0.6888], ["N", "2a", 0.2212, 0.18, 0.6346], ["N", "2a", 0.2276, 0.0023, 0.7212], ["F", "2a", 0.3087, 0.334, 0.2937]], "relaxed_in": "r²SCAN+rVV10", "before_relaxation": {"source": "a measured one from the Crystallography Open Database", "space_group": "P2_1", "cell": {"a": 9.649, "b": 5.287, "c": 11.138, "beta": 110.36}, "sites": [["C", "2a", 0.0143, 0, 0.2613], ["C", "2a", 0.0199, 0.8064, 0.1789], ["C", "2a", 0.0909, 0.2799, 0.9389], ["C", "2a", 0.1054, 0.665, 0.776], ["C", "2a", 0.2095, 0.4467, 0.9741], ["C", "2a", 0.218, 0.6401, 0.8932], ["C", "2a", 0.3261, 0.5393, 0.5701], ["C", "2a", 0.3397, 0.3405, 0.6553], ["C", "2a", 0.4125, 0.9717, 0.2237], ["C", "2a", 0.4289, 0.1678, 0.3091], ["C", "2a", 0.4431, 0.705, 0.5882], ["C", "2a", 0.4705, 0.3064, 0.7585], ["H", "2a", 0.0861, 0.1513, 0.9943], ["H", "2a", 0.0894, 0.0191, 0.3402], ["H", "2a", 0.0989, 0.6938, 0.2033], ["H", "2a", 0.1424, 0.188, 0.5658], ["H", "2a", 0.2386, 0.5612, 0.5011], ["H", "2a", 0.2844, 0.428, 0.0531], ["H", "2a", 0.2977, 0.7511, 0.9172], ["H", "2a", 0.3244, 0.9506, 0.1553], ["H", "2a", 0.4351, 0.8387, 0.532], ["H", "2a", 0.4793, 0.1733, 0.8152], ["O", "2a", 0.0002, 0.3984, 0.4158], ["N", "2a", 0.1104, 0.863, 0.6889], ["N", "2a", 0.2195, 0.1754, 0.6338], ["N", "2a", 0.2275, 0.0002, 0.7206], ["F", "2a", 0.3136, 0.33, 0.2908]]}}, "values": {"formation_energy_eV_per_atom": -0.055, "energy_above_hull_meV_per_atom": 362, "cohesive_energy_eV_per_atom": 5.02, "band_gap_eV": 2.21, "gap_is_direct": false, "least_direct_gap_eV": 2.3, "density_g_per_cm3": 1.5, "volume_Å3_per_atom": 9.5, "magnetic_order": "none", "covalent_groups_of_non_metals_per_formula_unit": {"C12H10FN3O": 1}, "dimensions_of_bonding": 0, "is_polar": true, "nearest_neighbours_Å": {"H–N": 1.03, "C–H": 1.08, "N–N": 1.28, "O–N": 1.28, "C–F": 1.35, "C–C": 1.38}, "neighbours": {"C1, C2, C3, C5, C6, C7, C9, C11 and C12": "1 H at 1.08 Å and 2 C at 1.38 to 1.40 Å (C–C–C 119 to 121°)", "C4 and C8": "2 C at 1.39 to 1.40 Å and 1 N at 1.39 to 1.43 Å", "C10": "1 F at 1.35 Å and 2 C at 1.38 and 1.39 Å", "H1, H2, H3, H5, H6, H7, H8, H9 and H10": "1 C at 1.08 Å", "H4": "1 N at 1.03 Å, facing 1 O at 1.90 Å (N–H···O 151°)", "O": "1 N at 1.28 Å", "N1": "1 O at 1.28 Å, 1 N at 1.28 Å and 1 C at 1.43 Å", "N2": "1 H at 1.03 Å, 1 N at 1.32 Å and 1 C at 1.39 Å (N–N–C 119°)", "N3": "2 N at 1.28 and 1.32 Å (112° apart)", "F": "1 C at 1.35 Å"}, "lowest_mixture_of_other_formulas": [{"formula": "C", "share_of_atoms": 0.426}, {"formula": "NH4F·NH3", "space_group": "Pca2_1", "share_of_atoms": 0.37, "formation_energy_eV_per_atom": -0.725, "structure_is_from": "the Materials Project"}, {"formula": "NH4CH2O2N", "space_group": "Ibam", "share_of_atoms": 0.204, "formation_energy_eV_per_atom": -0.731, "structure_is_from": "the Materials Project"}], "energy_above_that_mixture_meV_per_atom": 362}, "measured": ["Measured at 100 K: a = 9.649 Å, b = 5.287 Å, c = 11.138 Å and β = 110.36° (Martins et al., CrystEngComm, 2018; COD 7229609). The relaxed volume is 3.7% smaller. In the measured cell, the relaxed fractional coordinates put every atom but H within 0.07 Å of its measured place, and every H within 0.22 Å. A measured place of H is often rough, above all where it was found with X-rays, which hardly see H and put it too near the atom that it is bonded to."], "notes_on_the_results": {"notes": ["DFT reaches this structure both by itself and after a learned potential has taken the relaxation's first steps. No distortion of lower symmetry was looked for, except any that an order of spins or orbitals brings, so the crystal may be unstable against one.", "The strongest bonds, judged by their lengths, form separate C₁₂H₁₀ON₃F groups, and the shortest contact between those is H–O at 1.90 Å. Between atoms other than H it is O–N at 2.84 Å.", "No moments survive from a start with parallel spins.", "The band gap is indirect, from the zone-boundary point k = (0.5, 0, 0) to a point near k = (0.47, 0.34, −0.53). The least direct gap lies at a point near k = (0.4, 0, −0.11). Here k is in the reciprocal axes of the conventional cell."]}, "run_times": {"relaxation_and_ground_state": ["The learned potential PET-MAD, first guess at the structure, which DFT may not use (54 atoms): 34 s on 4 vCPUs (AMD EPYC).", "r²SCAN+rVV10 single point, 2 runs (54 atoms, 24 k-points, spin-polarised): 17 to 22 s each on 16 vCPUs.", "r²SCAN+rVV10 relaxation, 5 runs (54 atoms): from 10 s (24 k-points, 2 steps) to 28 s (24 k-points, 14 steps) on 16 vCPUs (AMD EPYC), summing to 98 s.", "r²SCAN+rVV10 single point with band energies, 3 runs (54 atoms, 24 k-points): from 13 s (bands at 20 k-points) to 24 s (bands at 74 k-points) on 16 vCPUs (AMD EPYC), summing to 51 s.", "Together these used 52 vCPU-minutes."]}}